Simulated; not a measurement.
{"formula": "K3CeNp2Te6", "space_group": "C2/m", "property": "Mössbauer parameters", "of": {"nucleus": "237Np"}, "method": {"name": "r²SCAN+rVV10", "program": "dft", "known_error": "In our tests its isomer shifts missed 6 measured ones by 6 mm/s on average, of a range of 92."}, "notes": ["The parameters are for atoms at rest. They are calculated with harder PAW data than usual. Velocities are for the γ ray of 59.54 keV. The coupling is eQVzz, for the ground level's tabulated quadrupole moment Q of +3886 mb (Stone, IAEA, INDC(NDS)-0833, 2021).", "The isomer shift is against NpAl₂, from the density at the nucleus by a straight line that is fitted to the measured shifts of 6 sites. So few sites, of which only one is in a metal, make the known error itself unsure. The one of Np(VI) was missed by 16 mm/s when it was left out of the fit. We haven't compared this nucleus's calculated couplings with measured ones.", "Spin–orbit coupling is left out, which can move the gradients at and beside Ce, Np and Te. In our tests it moved some heavy elements' by next to nothing, and Bi's in Bi₂Se₃ by over half.", "The gradients are those of the magnetic state, whose order, uneven filling of the orbitals or slight distortion can give a site a gradient or an asymmetry that the structure's symmetry forbids.", "The remaining notes are on the crystal's structure and ground state.", "r²SCAN leaves the 4f electron of trivalent Ce at the Fermi level, which can make an insulator a metal. A partly filled 4f shell has several states in r²SCAN, and a calculation can end in one that is up to 0.1 eV per atom above the lowest.", "A partly filled 5f shell has several states in r²SCAN, and a calculation can end in one that is up to 0.1 eV per atom above the lowest, with another gap and another ranking of the magnetic orders.", "The ground state's moments on neptunium are the spins alone, without the orbital moments that spin–orbit coupling brings. The real moments on neptunium, and their order, may be quite different, or they may vanish.", "With spin–orbit coupling a gap in r²SCAN+rVV10 is usually too narrow, so it needn't be nearer the real one than the gap without.", "r²SCAN+rVV10 can choose the wrong magnetic order, or give one to a crystal that really has none."], "caution": "The crystal's structure or ground state is in some doubt; see the notes after the results.", "structure": {"cell": {"a": 7.985, "b": 13.794, "c": 8.504, "beta": 108.04}, "sites": [["K", "2a", 0, 0, 0], ["K", "4g", 0, 0.3344, 0], ["Ce", "2d", 0, 0.5, 0.5], ["Np", "4h", 0, 0.1671, 0.5], ["Te", "4i", 0.2373, 0, 0.717], ["Te", "8j", 0.241, 0.3316, 0.7176]], "relaxed_in": "r²SCAN+rVV10", "starting_structure": "a calculated one from the Alexandria database"}, "values": {"sites": {"Np": {"isomer_shift_mm_per_s": 25, "quadrupole_coupling_mm_per_s": null}}}, "ground_state": {"method": "r²SCAN+rVV10", "program": "dft", "energy_above_hull_meV_per_atom": 0, "magnetic_order": "ferromagnetic"}, "notes_on_the_results": {"notes": ["At Np the calculation gives a quadrupole coupling eQVzz of −6.53 mm/s, from Vzz = −3.34 at 42° to its shortest bond (to Te) and η = 0.90, with Vzz in 10²¹ V/m².", "No quadrupole coupling is given as a value, since the f shell may be partly filled, and this calculation can't be relied on for which of its orbitals are filled.", "No hyperfine field is given, since at Np it usually comes mostly from the 5f electrons' orbital moment, which needs spin–orbit coupling.", "The remaining notes are on the crystal's structure and ground state.", "Beside the open 4f shell of trivalent Ce, the gap in r²SCAN+rVV10 usually opens at the 4f levels, and one of this size was typically a third of HSE06's in our tests."]}, "run_times": {"this_property": ["r²SCAN+rVV10 single point with electric field gradients (12 atoms, 100 k-points, spin-polarised, 800 eV cutoff): 8.7 min on 16 vCPUs (Intel Xeon)."]}}